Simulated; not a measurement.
{"formula": "Mn2Ge", "space_group": "P6_3/mmc", "property": "phonon spectrum", "method": {"name": "harmonic phonons by finite displacements in r²SCAN", "program": "The DFT code for the forces and phonopy 4.13 for the interpolation, with our own scripts for the force constants and sums", "known_error": "In our tests on crystals that r²SCAN makes magnetic metals, the highest optical frequency at Γ, without any longitudinal shift, was typically 4% from the measured one and at worst 19% (12 crystals), but it gave a stable ferromagnet (hcp Co) a large imaginary mode in two programs."}, "notes": ["The force constants are from frozen waves at 6 distinct wavevectors, on a superlattice that is at least 8 Å across. One 10.5 Å across wasn't run, since it might have passed our limits on one calculation's memory, time or number of runs.", "Its magnetic state has less symmetry than its space group, as has any distortion that comes with it, which can split modes, and where it makes two kinds of one named point, the softer is listed.", "The electrons are smeared by 0.15 eV, which weakens any anomaly that comes from the Fermi surface.", "On a superlattice under 10 Å across the displacements may be off by 5% or more, since it has few of the long waves on which they rest.", "The sums over the modes are given whether or not the crystal survives to each temperature, and leave out anharmonicity, thermal expansion, the electrons' part and the spins' part.", "The k-points can move a metal's low modes far: in our tests a denser mesh raised one by half in one metal, and made a large imaginary one real in another.", "An instability that the Fermi surface causes between the calculated wavevectors could be missed, as could a weak one to a uniform strain.", "The Debye temperature is that of a Debye spectrum with the same mean frequency, and can lie far from the usual one, which rests on the sound waves.", "The dispersion's lines are in the reciprocal axes of the conventional cell, and run from Γ up to the wave that doubles the primitive cell. A point with * is interpolated, which is least sure for the lowest branches, and can make a real mode imaginary. On a superlattice under 10 Å across, a low mode with * can be off by half or more, as one was in our test of HfVGe. The moments make some equivalent directions unlike. Each line is only one of those, and its indices don't say which.", "The remaining notes are on the crystal's structure and ground state.", "A real form can lie above another if it is made at high pressure or temperature. DFT can also misrank two forms, as r²SCAN puts rutile above anatase, and hcp Co above bcc.", "A non-collinear magnetic order, of which none was calculated, may be lower.", "r²SCAN can give a metal moments that are too large, or that the real one lacks, and can choose the wrong order.", "r²SCAN's large moments on Mn made several metals' volumes over 5% too large in our tests."], "caution": "The crystal's structure or ground state is in some doubt; see the notes after the results.", "structure": {"cell": {"a": 4.326, "c": 5.338}, "sites": [["Mn", "2a", 0, 0, 0], ["Mn", "2c", "1/3", "2/3", 0.25], ["Ge", "2d", "1/3", "2/3", 0.75]], "relaxed_in": "r²SCAN", "starting_structure": "a calculated one from the Materials Project"}, "values": {"has_imaginary_modes": false, "highest_frequency_cm-1": 282, "optical_frequencies_at_gamma_cm-1": [81, 98, 114, 138, 144, 147, 173, 184, 189, 199, 247, 252, 255, 260, 270], "frequencies_at_zone_boundary_cm-1": {"A": [55, 62, 72, 74, 118, 137, 139, 140, 158, 161, 172, 178, 203, 215, 250, 251, 256, 260], "M": [61, 81, 93, 109, 136, 138, 139, 143, 152, 163, 168, 189, 206, 222, 228, 255, 270, 275], "L": [90, 93, 103, 110, 124, 130, 137, 138, 161, 166, 178, 184, 195, 206, 235, 244, 263, 268]}, "dispersion_cm-1": {"(ζ, 0, 0)": {"ζ = 0": [0, 0, 0, 81, 98, 114, 138, 144, 147, 173, 184, 189, 199, 247, 252, 255, 260, 270], "ζ = 1/8*": [22, 26, 56, 80, 99, 121, 139, 143, 146, 169, 182, 183, 201, 247, 252, 256, 260, 271], "ζ = 1/4*": [45, 48, 78, 97, 110, 138, 138, 140, 145, 159, 167, 182, 204, 243, 250, 253, 263, 272], "ζ = 3/8*": [63, 67, 79, 94, 133, 136, 142, 145, 148, 156, 163, 181, 208, 233, 238, 254, 267, 275], "ζ = 1/2": [67, 79, 82, 90, 130, 135, 137, 142, 145, 170, 179, 180, 209, 223, 230, 255, 268, 276]}, "(ζ, ζ, 0)": {"ζ = 0": [0, 0, 0, 81, 98, 114, 138, 144, 147, 173, 184, 189, 199, 247, 252, 255, 260, 270], "ζ = 1/6*": [49, 57, 80, 102, 125, 137, 141, 142, 146, 156, 161, 186, 203, 239, 247, 253, 262, 274], "ζ = 1/4*": [63, 82, 83, 101, 133, 138, 138, 141, 143, 168, 172, 192, 204, 226, 237, 251, 261, 279], "ζ = 1/3*": [68, 83, 96, 102, 128, 129, 130, 137, 140, 182, 189, 194, 203, 225, 227, 248, 258, 282], "ζ = 1/2": [67, 79, 82, 90, 130, 135, 137, 142, 145, 170, 179, 180, 209, 223, 230, 255, 268, 276]}, "(0, 0, ζ)": {"ζ = 0": [0, 0, 0, 81, 98, 114, 138, 144, 147, 173, 184, 189, 199, 247, 252, 255, 260, 270], "ζ = 1/8*": [12, 20, 39, 85, 95, 110, 140, 149, 150, 172, 181, 188, 195, 248, 252, 255, 260, 266], "ζ = 1/4*": [27, 39, 76, 85, 96, 99, 144, 157, 158, 169, 175, 184, 186, 249, 251, 253, 256, 260], "ζ = 3/8*": [42, 57, 73, 87, 107, 111, 146, 156, 161, 166, 166, 182, 187, 233, 250, 251, 256, 260], "ζ = 1/2": [55, 62, 72, 74, 118, 137, 139, 140, 158, 161, 172, 178, 203, 215, 250, 251, 256, 260]}}, "density_of_states": {"bin_width_cm-1": 20, "percent_of_modes": [0, 1, 2, 5, 11, 6, 12, 16, 11, 7, 3, 7, 11, 9, 0]}, "mean_frequency_cm-1": 166, "mean_frequency_by_element_cm-1": {"Mn": 171, "Ge": 156}, "debye_temperature_of_the_mean_frequency_K": 318, "widest_gap_cm-1": 0, "zero_point_energy_meV_per_atom": 30.8, "vibrational_free_energy_meV_per_atom": {"50 K": 30, "100 K": 27, "200 K": 8, "298 K": -21, "600 K": -155, "1000 K": -391}, "vibrational_entropy_J_per_K_mol_atoms": {"50 K": 3.0, "100 K": 10.8, "200 K": 24.2, "298 K": 33.3, "600 K": 50.2, "1000 K": 62.8}, "isochoric_heat_capacity_J_per_K_mol_atoms": {"50 K": 6.8, "100 K": 15.9, "200 K": 21.9, "298 K": 23.5, "600 K": 24.6, "1000 K": 24.8}, "isochoric_specific_heat_at_298_K_J_per_g_K": 0.386, "mean_on_site_force_constant_N_per_m": {"Mn": 107, "Ge": 121}, "rms_displacement_along_one_axis_at_298_K_Å": {"Mn": 0.093, "Ge": 0.089}, "rms_displacement_along_one_axis_at_0_K_Å": {"Mn": 0.046, "Ge": 0.042}, "rms_displacement_by_axis_at_298_K_Å": {"Mn": {"c": 0.095, "perpendicular to c": 0.092}, "Ge": {"c": 0.095, "perpendicular to c": 0.086}}}, "ground_state": {"method": "r²SCAN", "program": "dft", "energy_above_hull_meV_per_atom": 29, "magnetic_order": "antiferromagnetic"}, "notes_on_the_results": {"notes": ["The zone's boundary is listed only where a wave doubles the cell. The softest mode there has 58% of its kinetic energy on Mn and 42% on Ge, and moves the atoms mostly perpendicular to c.", "The spectrum has no gap wider than 6 cm⁻¹.", "The forces are those of its calculated antiferromagnetic order at 0 K.", "The remaining notes are on the crystal's structure and ground state.", "Another structure of this formula, one built by analogy with a form of Ni₂Ge, in space group Pnma, lies 15 meV per atom below the crystal.", "In its magnetic order, a distortion strains the crystal by up to 0.6% and shifts atoms by up to 0.03 Å, which is averaged out in the structure that is given."]}, "run_times": {"this_property": ["r²SCAN single point, 51 runs (spin-polarised): from 42 s (12 atoms, 576 k-points) to 2.6 min (24 atoms, 288 k-points) on 16 vCPUs (AMD EPYC), summing to 87 min.", "phonopy, phonon spectrum and thermal properties from given force constants (6 atoms): 1 s on 4 vCPUs (Intel Xeon).", "phonopy, phonon density of states from given force constants (6 atoms): 1 s on 4 vCPUs (Intel Xeon).", "phonopy, phonon dispersion from given force constants (6 atoms): 1 s on 4 vCPUs (Intel Xeon).", "Together these used 23 vCPU-hours."]}}